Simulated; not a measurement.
{"fragment": "CH", "formula": "CH", "covered_by": "Si*, 12 in the cell, or 7.6 a nm²", "face": "IrSi(011)", "about": "Part of a network of reactions for the thermal atomic layer deposition of IrSi on itself. The slab was cut from the crystal at rev-vdW-DF2's lattice (a = 5.556, b = 3.295, c = 6.265 Å), and is 7.4 Å thick, with its lowest 50% of atoms held and Si outermost. In rev-vdW-DF2 it had the lowest surface energy, by only 1 to 3%, of 38 endings of 9 low-index faces that aren't polar, each in its smallest cell, at chemical potentials midway between those of the film's equilibria with its two neighbouring solids. In rev-vdW-DF2's tests of this slab with Cl, CO and an adatom, a finer k-mesh than the energies' moved an energy of adsorption by up to 0.03 eV (1.6%), and more held layers by 0.07 eV (4.1%), where the percentages are of those energies' mean size.", "method": "Plane-wave PAW DFT in our DFT code. rev-vdW-DF2 made the structures and vibrations, from starts that learned potentials proposed, and r²SCAN+rVV10, optB88-vdW and RPBE are single points on those structures. optB88-vdW is close kin to rev-vdW-DF2, so their agreement shows little. RPBE has no dispersion, so it binds large fragments too weakly, to the slab and to each other. A star marks what is adsorbed. Energies are electronic, with no zero-point energy unless they say so. PET-MAD ran with D3 dispersion. The slab is Ir48Si48, with its lowest 48 atoms held, in a cell of 1.57 nm² by 22.5 Å, with a dipole correction. Its k-mesh is 2×2 shifted for structures and 2×2 shifted for energies, which are extrapolated from a Gaussian smearing of 0.2 eV. Each energy had a search for lower electronic states. rev-vdW-DF2's also tested for a magnet, and the other methods have spin only where it found one. In a bond or a structure the slab's atoms are marked (s) and the layer's (l), and z is from the slab's highest atom under the layer alone. Atoms count as bonded within 1.22 times the sum of their covalent radii plus 0.1 Å, and hollows of different stacking aren't told apart. Wavenumbers are with the slab held still, so by the reduced mass the stretch of a bond to one of its atoms is too low, by up to about half where that atom is much the lighter. The layer is held still too, so the stretch of a heavy atom's bond to one of its light atoms can be several times too low. The layer serves as the surface. Its atoms stay near their places in the lowest arrangement found in which all touch the slab, and none of the slab's moves by over about 1.8 Å. Each energy is taken against that layer alone. Whatever the equation names is added to the whole layer. Whether such a layer would form, or last at a process's temperature, isn't tested here.", "the_layer_alone_in_rev-vdW-DF2": {"copies_by_their_bonds": {"Si to 2 Ir and 1 Si": 8, "Si to 2 Ir": 4}, "contacts_of_bonding_length_between_copies": {"Si–Si": 12}}, "known_errors": ["Against 9 binding energies of H, O and small molecules on Ru, Rh and Ir, derived from measurements, the mean absolute error was 0.33 eV (29% of the mean size) in rev-vdW-DF2, 0.49 (43%) in r²SCAN+rVV10, 0.33 (29%) in optB88-vdW and 0.29 (25%) in RPBE. In rev-vdW-DF2, all of them were too strong. RPBE's error is mostly that of NH₃ and two alkanes, which it binds too weakly or not at all. In rev-vdW-DF2, 7 differences between them of over 0.2 eV (0.61 on average) were 25% off, and 100% had the right sign. So rev-vdW-DF2 missed our pass mark (0.2 eV and 25%, with differences under 50% off and 85% right in sign). Trends between faces are barely tested. No measured case had a halogen, a precursor or a large ligand, or was on Mo or a compound.", "That check is of clean faces. Among spectators only two values were checked, water's binding among O on Ru and CO's barrier to burning among O on Rh (with 0.44 of a layer, against the measured 0.5), and the mean absolute error was 0.18 eV (20% of the mean size) in rev-vdW-DF2, 0.33 (37%) in r²SCAN+rVV10, 0.18 (21%) in optB88-vdW and 0.27 (30%) in RPBE. These are too few for a pass.", "A lower arrangement may exist. A fragment that is no step's reactant has seldom had such a start.", "Of 161 random states and tops on covered faces, a search twice as long from another seed found one lower by over 0.1 eV for 29 (18%), by 1.12 eV at most, and only a higher one for 25. It found one for 1 of the 2 that had none.", "In 14 random cases with no spin in the narrower cells, VASP's r²SCAN+rVV10 gave the saddles' heights over their two ends within 0.008 eV of this program's on average (1.0% of their mean size), and 0.04 eV at worst."], "search": "The learned potential PET-MAD relaxed 32 starts, and then 16 changes to the lowest. Another learned potential relaxed the lowest again, with more starts. DFT relaxed 2 of the proposed structures.", "reaction": "CH4(g) → CH* + 1.5 H2(g)", "its_energy_eV": {"covered": {"rev-vdW-DF2": -0.09, "r²SCAN+rVV10": -0.26, "optB88-vdW": -0.14, "RPBE": 0.24, "range": "0.50 eV, 274% of their mean size (0.17 eV without RPBE)", "signs": "differ, but only by RPBE's"}, "clean": {"rev-vdW-DF2": 1.84, "r²SCAN+rVV10": 1.93, "optB88-vdW": 1.89, "RPBE": 2.24}}, "rise_from_the_clean_face_eV": {"rev-vdW-DF2": -1.92, "r²SCAN+rVV10": -2.18, "optB88-vdW": -2.03, "RPBE": -2.01, "range": "0.26 eV, 13% of their mean size (0.26 eV without RPBE)", "signs": "agree"}, "in_rev-vdW-DF2": {"bonded": "C to 3 Si", "bonded_on_the_clean_face": "C to 2 Ir and 1 Si", "bonds_to_the_slab_Å": {"C1–Si(l)": [1.91, 1.91], "C1–Si(s)": [1.96]}, "own_bonds_Å": {"C1–H2": 1.1}, "bader_charge_e": -1.87, "bader_charges_e": {"C1": -1.93, "H2": 0.06}, "work_function_eV": {"the_layer_alone": 4.72, "with_it": 4.55}, "wavenumbers_cm-1": "448 566 605 800 868 3022", "structure_Å": "C1 0.00 0.00 1.50; H2 0.38 -0.22 2.51; Si(s) 0.99 -0.65 -0.05; Si(l) 0.11 1.81 0.89; Si(l) -1.63 -0.85 0.97"}, "run_times": ["a search for a fragment's layers with the learned potential PET-MAD (132 atoms): 5,184 s on 16 vCPUs (AMD EPYC).", "anneals by molecular dynamics, and relaxations with a learned potential, and not DFT (108 atoms): 85 s on one shared H100.", "relaxations with a learned potential, and not DFT, 2 runs (108 to 110 atoms): 2 to 5 s each on one shared H100.", "rev-vdW-DF2 relaxation of a slab in our DFT code, 7 runs (108 to 110 atoms): 117 to 381 s each on 16 vCPUs (AMD EPYC, Intel Xeon).", "rev-vdW-DF2 single point on a slab in our DFT code, with a search for lower electronic states, 3 runs (108 to 110 atoms): 89 to 355 s each on 16 vCPUs (AMD EPYC, Intel Xeon).", "a search for a fragment's poses with the learned potential PET-MAD (110 atoms): 169 s on 16 vCPUs (Intel Xeon).", "r²SCAN+rVV10 single point on a slab in our DFT code, with a search for lower electronic states, 2 runs (108 to 110 atoms): 163 to 173 s each on 16 vCPUs (AMD EPYC, Intel Xeon).", "optB88-vdW single point on a slab in our DFT code, with a search for lower electronic states, 2 runs (108 to 110 atoms): 50 to 105 s each on 16 vCPUs (AMD EPYC, Intel Xeon).", "RPBE single point on a slab in our DFT code, with a search for lower electronic states, 2 runs (108 to 110 atoms): 36 to 45 s each on 16 vCPUs (AMD EPYC).", "rev-vdW-DF2 force constants of an adsorbate by finite differences in our DFT code (110 atoms): 359 s on 16 vCPUs (Intel Xeon)."]}